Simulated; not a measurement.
{"formula": "C12H16FeN2O8", "space_group": "P-1", "property": "Bader charges", "method": {"name": "r²SCAN+rVV10, with Bader's analysis of the density", "program": "our DFT code", "known_error": "In our tests on over 100 crystals, our DFT code's and VASP's mean charges of an element differed by 0.01 e in the median, and by about 0.3 e at most, in perchlorates, where our DFT code's match a calculation with all the electrons."}, "notes": ["Sites are numbered by element in the order of the structure's list, and are given only where an element's atoms differ by 0.05 e or more.", "A Bader charge is not an oxidation state: in a salt it's usually smaller, and in an alloy it also counts how the atoms share the space.", "Our own script averages the atoms' charges, and gives any maximum of the density on a bond between two like atoms of a non-metal or metalloid to those atoms.", "The remaining notes are on the crystal's structure and ground state.", "Without a U, the gap in r²SCAN+rVV10 of a compound with moments on an open d shell can be several times too narrow.", "r²SCAN+rVV10 can choose the wrong magnetic order, or give one to a crystal that really has none."], "caution": "Some of these results are doubtful; see the notes after them.", "values": {"mean_charges_e": null}, "structure": {"cell": {"a": 6.258, "b": 6.655, "c": 9.231, "alpha": 95.66, "beta": 104.73, "gamma": 113.82}, "sites": [["N", "2i", 0.2435, 0.1457, 0.2296], ["H", "2i", 0.0502, 0.9074, 0.691], ["H", "2i", 0.0733, 0.6589, 0.8794], ["H", "2i", 0.1224, 0.3264, 0.8545], ["H", "2i", 0.1626, 0.6632, 0.5557], ["H", "2i", 0.2002, 0.2023, 0.5857], ["H", "2i", 0.2634, 0.7627, 0.0487], ["H", "2i", 0.3506, 0.2723, 0.8718], ["H", "2i", 0.4382, 0.7825, 0.8267], ["Fe", "1a", 0, 0, 0], ["C", "2i", 0.1469, 0.1447, 0.3442], ["C", "2i", 0.2864, 0.2043, 0.4977], ["C", "2i", 0.3053, 0.6747, 0.2977], ["C", "2i", 0.3589, 0.7189, 0.581], ["C", "2i", 0.4609, 0.7295, 0.4627], ["C", "2i", 0.4888, 0.2175, 0.2679], ["O", "2i", 0.0737, 0.5882, 0.2671], ["O", "2i", 0.1759, 0.8016, 0.9571], ["O", "2i", 0.2243, 0.2668, 0.9182], ["O", "2i", 0.4164, 0.7222, 0.2002]], "relaxed_in": "r²SCAN+rVV10", "starting_structure": "a measured one from the Crystallography Open Database"}, "ground_state": {"method": "r²SCAN+rVV10", "program": "our DFT code", "energy_above_hull_meV_per_atom": 149, "magnetic_order": "ferromagnetic", "kind_of_order_is_decided_in_this_method": false}, "notes_on_the_results": {"notes": ["A run for this analysis departs from the ground state's: a moment differs by 2.00 μB. So one of the two isn't converged, or they are in different states. For that reason its figures, which follow, don't count as the crystal's values.", "Bader charges, in e, as each element's mean: N −1.32, H +0.37, Fe +1.44, C +0.45 and O −1.27.", "Where an element's atoms differ, their charges by site are: H1 +0.09, H2 +0.63, H3 +0.63, H4 +0.10, H5 +0.09, H6 +0.65, H7 +0.65, H8 +0.13, C1 +0.51, C2 −0.02, C3 +1.74, C4 −0.01, C5 −0.02 and C6 +0.52.", "The atoms' regions have mean volumes, in Å³, of: N 12.3, H 3.6, Fe 9.6, C 8.9 and O 16.5.", "The remaining notes are on the crystal's structure and ground state.", "Its volume ends 6% smaller than in the measured structure from which it began. The calculation leaves out thermal and zero-point expansion.", "The magnetic order is undecided, since the lowest states are too close to rank with confidence."]}, "run_times": {"this_property": ["Our DFT code, r²SCAN+rVV10 single point with Bader charges (39 atoms, 144 k-points, spin-polarised): 4.4 min on 16 vCPUs (Intel Xeon)."]}}